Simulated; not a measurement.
{"material": "amorphous Si₉₅Y₅ oxynitride with 81% N", "family": "silicate glasses and oxynitrides", "design": {"base": "Si", "second": "Y", "second_percent": 5, "third": null, "third_percent": 0, "fourth": null, "fourth_percent": 0, "nitrogen": 81}, "nominal_atomic_percent": {"N": 47.33, "O": 11.1, "Si": 39.49, "Y": 2.08}, "method": "One cell of this glass, which learned potentials quenched from the melt and DFT then relaxed. One cell's values scatter about the glass's. Springs kept the hot anions from pairing. So fast a quench leaves more disorder than a real glass has, and the composition may really crystallise or unmix. VASP then calculated the cells in r²SCAN+rVV10 at one k-point, without spin. A cell counts as relaxed if no force is over 0.15 eV/Å. A learned potential proposes how the ions follow a strain or a field, and directions in which it slides are pinned. That can leave one cell's modulus a fifth too high. The moduli are Voigt's averages, an upper bound. Neighbours are counted within 1.32 times the cation's usual distance to its three nearest anions, and their means are over the cations. The mean bond length averages each kind of bond's median. The formation energy is from the elements' crystals and molecules, whose runs had their own cutoff and k-meshes, with no correction. The electrons' responses are plain r²SCAN's. The spectrum is of independent electrons on a finer mesh, with the empty bands raised by HSE06's shift. Tauc's line is fitted where α is 30,000 to 200,000 per cm, and no gap is given where it ends well below the cells' lowest transitions. The index is at 633 nm, from ε∞ in a finite field, with that spectrum's dispersion.", "check_against_measurements": {"summary": "Against measurements on dense films and bulk glasses of oxides and oxynitrides, this method's mean error, and its root-mean-square error in a change, were: density 1% low and 5% (45 cases); Young's modulus 18% low and 21% (29 cases); index 1% high and 3% (34 cases); dielectric constant κ 3% low and 37% (76 cases); Tauc gap 13% low and 23% (31 cases, and 1 with no value). Over amorphous materials of all sorts, they were 1% high and 2% for 50 bond lengths, and 1% high and 13% for 53 coordination numbers. No formation energy or thermal conductivity was compared.", "properties": {"density": {"bar": "met", "least_change_taken_as_resolved": "12%"}, "Young's modulus": {"bar": "missed, with an error in a change of 21% (23% among films), against a bar of 11% and 64% for predicting no change", "least_change_taken_as_resolved": "26%"}, "refractive index": {"bar": "missed, with an error in a change of 4.1% among films, against a bar of 3.5% and 19% for predicting no change", "least_change_taken_as_resolved": "7%"}, "dielectric constant κ": {"bar": "missed, with an error in a change of 37% (45% among films), against a bar of 15% and 90% for predicting no change", "least_change_taken_as_resolved": "45%"}, "Tauc gap": {"bar": "missed, with an error in a change of 23%, against a bar of 9% and 39% for predicting no change", "least_change_taken_as_resolved": "26%"}, "mean bond length": {"bar": "missed, with an error in a change of 2.7% among films, against a bar of 2% and 22% for predicting no change", "least_change_taken_as_resolved": "4%"}, "mean coordination number": {"bar": "missed, with an error in a change of 13% (15% among films), against a bar of 10% and 69% for predicting no change", "least_change_taken_as_resolved": "17%"}}}, "atoms_in_the_cell": {"N": 48, "O": 11, "Si": 40, "Y": 2}, "density_g_per_cm3": 3.116, "youngs_modulus_gpa": 222.23, "mean_coordination": 4.071, "mean_bond_length_angstrom": 1.769, "formation_energy_ev_per_atom": -1.402, "static_dielectric_constant": 8.443, "refractive_index": 1.973, "tauc_gap_ev": 4.754, "bulk_modulus_gpa": 147.56, "shear_modulus_gpa": 88.964, "electronic_dielectric_constant": 3.79, "hse06_gap_between_levels_at_gamma_ev": 4.398, "failures": [], "structure_from_the_learned_potential": {"cubic_cell_side_angstrom": 10.466, "positions_angstrom": {"N": [[0.175, 4.756, 0.936], [10.388, 0.064, 2.462], [3.066, 8.798, 0.784], [6.352, 8.658, 7.026], [3.961, 3.424, 2.491], [7.967, 6.867, 6.318], [1.498, 2.24, 1.592], [8.294, 8.404, 1.882], [5.673, 6.795, 4.861], [0.068, 4.803, 5.471], [5.162, 5.808, 7.225], [2.439, 6.406, 6.906], [6.95, 8.953, 4.307], [3.346, 3.953, 8.089], [5.46, 10.015, 2.045], [5.934, 1.244, 4.277], [9.419, 0.519, 8.284], [9.151, 3.964, 3.273], [1.188, 2.557, 6.858], [6.261, 4.684, 3.038], [4.051, 6.232, 9.626], [0.481, 4.761, 7.933], [0.912, 2.275, 4.143], [6.831, 6.695, 9.037], [1.647, 7.671, 9.473], [2.838, 0.769, 5.53], [6.667, 10.333, 9.293], [3.571, 4.276, 5.249], [6.097, 7.258, 2.057], [1.488, 5.009, 3.2], [8.976, 2.667, 6.652], [3.863, 1.159, 0.511], [5.561, 4.255, 10.375], [7.829, 0.511, 2.839], [9.06, 0.322, 0.154], [6.307, 2.273, 1.424], [2.777, 0.188, 2.853], [8.006, 5.313, 0.858], [0.502, 7.811, 1.651], [0.342, 7.686, 6.756], [2.766, 3.764, 0.117], [0.151, 0.183, 5.862], [8.17, 6.328, 3.603], [0.692, 2.499, 9.479], [4.225, 9.237, 5.337], [7.146, 4.395, 5.639], [4.598, 0.468, 7.649], [9.683, 8.45, 4.318]], "O": [[7.976, 0.339, 5.939], [4.639, 8.431, 8.775], [7.783, 4.257, 8.586], [3.876, 6.038, 3.137], [2.481, 6.219, 1.077], [2.358, 9.286, 7.417], [8.637, 8.568, 8.691], [9.191, 2.526, 1.213], [6.24, 2.587, 7.447], [1.73, 8.906, 4.604], [1.033, 10.246, 10.12]], "Si": [[2.983, 9.912, 4.354], [3.163, 2.493, 1.256], [0.363, 8.927, 5.498], [3.505, 10.146, 6.699], [3.593, 5.139, 6.729], [9.887, 8.813, 2.592], [3.046, 7.266, 10.447], [7.761, 6.721, 1.927], [0.774, 5.944, 6.617], [1.075, 6.035, 1.791], [6.177, 1.084, 2.565], [8.274, 7.6, 4.727], [5.589, 9.681, 8.203], [5.559, 3.707, 1.795], [5.679, 8.428, 5.422], [7.07, 5.138, 9.81], [6.443, 5.898, 6.074], [5.451, 6.235, 3.259], [1.24, 1.124, 2.796], [9.292, 0.931, 6.689], [7.75, 4.677, 3.983], [9.156, 4.13, 1.533], [8.307, 10.095, 9.27], [3.181, 4.632, 3.6], [0.316, 3.984, 3.971], [10.414, 0.919, 9.617], [5.181, 6.885, 8.59], [7.531, 3.468, 7.12], [1.64, 3.416, 8.274], [1.349, 8.797, 0.304], [1.293, 1.459, 5.615], [6.669, 8.864, 2.435], [10.336, 3.668, 6.74], [3.932, 4.553, 9.671], [1.784, 7.814, 7.781], [1.103, 3.402, 0.422], [7.628, 7.695, 7.796], [3.805, 10.201, 1.44], [9.037, 0.925, 1.714], [7.304, 0.256, 4.487]], "Y": [[4.739, 2.305, 5.824], [5.602, 1.8, 9.64]]}}, "structure_relaxed_by_dft": {"cubic_cell_side_angstrom": 10.463, "positions_angstrom": {"N": [[0.17, 4.761, 0.94], [10.386, 0.064, 2.458], [3.068, 8.793, 0.78], [6.351, 8.656, 7.022], [3.962, 3.426, 2.483], [7.968, 6.867, 6.315], [1.508, 2.242, 1.596], [8.286, 8.41, 1.888], [5.677, 6.793, 4.859], [0.074, 4.803, 5.474], [5.161, 5.804, 7.22], [2.436, 6.404, 6.909], [6.949, 8.947, 4.298], [3.357, 3.945, 8.086], [5.462, 10.017, 2.042], [5.923, 1.243, 4.284], [9.415, 0.513, 8.283], [9.15, 3.958, 3.272], [1.198, 2.551, 6.868], [6.262, 4.682, 3.037], [4.048, 6.232, 9.613], [0.507, 4.75, 7.929], [0.91, 2.279, 4.146], [6.828, 6.693, 9.038], [1.643, 7.679, 9.465], [2.837, 0.77, 5.525], [6.66, 10.328, 9.296], [3.571, 4.274, 5.247], [6.094, 7.246, 2.064], [1.486, 5.005, 3.196], [8.979, 2.66, 6.653], [3.862, 1.154, 0.503], [5.565, 4.263, 10.379], [7.838, 0.549, 2.861], [9.046, 0.326, 0.16], [6.308, 2.276, 1.418], [2.779, 0.192, 2.847], [8.001, 5.314, 0.858], [0.501, 7.812, 1.655], [0.344, 7.683, 6.741], [2.757, 3.756, 0.104], [0.155, 0.183, 5.864], [8.186, 6.324, 3.6], [0.685, 2.494, 9.487], [4.227, 9.235, 5.33], [7.15, 4.389, 5.635], [4.596, 0.471, 7.647], [9.674, 8.465, 4.315]], "O": [[7.976, 0.324, 5.937], [4.636, 8.43, 8.771], [7.774, 4.257, 8.579], [3.867, 6.037, 3.136], [2.475, 6.208, 1.063], [2.354, 9.288, 7.414], [8.639, 8.563, 8.691], [9.203, 2.529, 1.203], [6.244, 2.578, 7.447], [1.727, 8.906, 4.593], [1.025, 10.254, 10.135]], "Si": [[2.983, 9.911, 4.349], [3.163, 2.487, 1.253], [0.36, 8.929, 5.493], [3.502, 10.145, 6.696], [3.592, 5.139, 6.728], [9.88, 8.815, 2.589], [3.045, 7.261, 10.439], [7.764, 6.722, 1.927], [0.768, 5.941, 6.623], [1.075, 6.037, 1.792], [6.18, 1.093, 2.569], [8.278, 7.597, 4.724], [5.587, 9.678, 8.2], [5.563, 3.71, 1.79], [5.681, 8.424, 5.419], [7.066, 5.141, 9.812], [6.443, 5.893, 6.072], [5.443, 6.224, 3.265], [1.237, 1.126, 2.796], [9.29, 0.924, 6.686], [7.753, 4.674, 3.976], [9.15, 4.132, 1.532], [8.302, 10.088, 9.274], [3.176, 4.627, 3.596], [0.317, 3.982, 3.973], [10.4, 0.922, 9.617], [5.182, 6.883, 8.581], [7.536, 3.464, 7.113], [1.651, 3.404, 8.287], [1.341, 8.797, 0.306], [1.291, 1.463, 5.617], [6.651, 8.849, 2.434], [10.344, 3.66, 6.74], [3.93, 4.551, 9.67], [1.778, 7.815, 7.775], [1.09, 3.397, 0.432], [7.628, 7.688, 7.798], [3.805, 10.196, 1.434], [9.036, 0.931, 1.719], [7.299, 0.253, 4.487]], "Y": [[4.744, 2.311, 5.831], [5.595, 1.803, 9.624]]}}, "run_times": ["melt and quench on the learned potential PET-MAD-S 1.6 (with VASP's single points, to correct its pressure), 6 runs (99 to 101 atoms): 6,646 to 6,869 s each on 4 vCPUs (AMD EPYC).", "r²SCAN+rVV10 relaxation in VASP, 6 runs (99 to 101 atoms): 277 to 424 s each on 16 vCPUs (AMD EPYC, Intel Xeon).", "r²SCAN response to a field in VASP, 4 runs (99 to 101 atoms): 569 to 1,382 s each on 16 vCPUs (AMD EPYC, Intel Xeon).", "r²SCAN+rVV10 force constants in VASP, 4 runs (99 to 101 atoms): 339 to 445 s each on 16 vCPUs (AMD EPYC, Intel Xeon).", "r²SCAN+rVV10 elastic constants in VASP, 6 runs (99 to 101 atoms): 504 to 867 s each on 16 vCPUs (AMD EPYC, Intel Xeon).", "HSE06 levels in VASP, 4 runs (99 to 101 atoms): 116 to 256 s each on 16 vCPUs (Intel Xeon).", "r²SCAN optical spectrum in VASP, 4 runs (99 to 101 atoms): 300 to 907 s each on 16 vCPUs (AMD EPYC, Intel Xeon)."]}